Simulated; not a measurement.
{"formula": "CrMnFe6", "space_group": "R-3m", "property": "relaxed structure and formation energy", "method": {"name": "r²SCAN", "program": "dft", "known_error": "On magnetic metals in our tests, it missed measured formation enthalpies by 0.08 eV per atom and volumes by 2% on average. Its competing phases and elements may have used any of our builds. Put on one zero, their energies agreed within 0.13 meV per atom in nine of ten, but about one magnetic run in fifty ended in another state."}, "notes": ["A learned potential took the relaxation's first steps, and DFT finished it. No distortion of lower symmetry was looked for, except any that an order of spins or orbitals brings, so the crystal may be unstable against one.", "The hull is built from a list of measured and predicted phases of these elements, in the same method. Most of those were relaxed by a learned potential and then loosely by DFT, which in a few left the potential's cell as it was.", "In our tests the cohesive energies of 22 transition metals missed by 0.4 eV per atom on average, and a compound carries its elements' errors in proportion.", "The states at the Fermi level are averaged over about 0.1 eV.", "A label such as Fe1 counts that element's sites, in the structure's order.", "Our list of phases has no other structure of this formula, so none was compared.", "r²SCAN puts the magnetic metals Cr, Fe and Co too low in energy beside many of their compounds, so one that has been made can seem unstable, most of all where that element is among its competing phases. In our tests, the formation energies of CoSb, Co₂P, Zr₂Co, HfCo₂, FeGe, FeSi and Cr₃Si lay about 0.1 to 0.2 eV per atom above measured ones, but those of Pt's alloys with Cr or Fe (CrPt₃, FePt, FePt₃ and Fe₃Pt) lay about as far below.", "r²SCAN can give a metal moments that are too large, or that the real one lacks, and can choose the wrong order."], "structure": {"cell": {"a": 4.099, "c": 19.961}, "sites": [["Cr", "3a", 0, 0, 0], ["Mn", "3b", 0, 0, 0.5], ["Fe", "6c", 0, 0, 0.1239], ["Fe", "6c", 0, 0, 0.2485], ["Fe", "6c", 0, 0, 0.3746]], "relaxed_in": "r²SCAN", "before_relaxation": {"source": "a calculated one from the Alexandria database", "space_group": "R-3m", "cell": {"a": 4.015, "c": 19.604}, "sites": [["Cr", "3a", 0, 0, 0], ["Mn", "3b", 0, 0, 0.5], ["Fe", "6c", 0, 0, 0.1244], ["Fe", "6c", 0, 0, 0.2496], ["Fe", "6c", 0, 0, 0.3747]]}}, "values": {"formation_energy_eV_per_atom": 0.097, "energy_above_hull_meV_per_atom": 97, "cohesive_energy_eV_per_atom": 4.24, "band_gap_eV": 0.0, "states_at_fermi_level_per_eV_per_atom": 0.78, "unenhanced_sommerfeld_coefficient_mJ_per_K2_per_mol_of_atoms": 1.84, "density_g_per_cm3": 7.58, "volume_Å3_per_atom": 12.1, "magnetic_order": "ferrimagnetic", "kind_of_order_is_decided_in_this_method": true, "net_moment_μB_per_formula_unit": 16.2, "dimensions_of_bonding": 3, "is_polar": false, "nearest_neighbours_Å": {"Cr–Fe": 2.47, "Fe–Fe": 2.49, "Mn–Fe": 2.5}, "neighbours": {"Cr": "14 Fe (2 at 2.47, 6 at 2.51 and 6 at 2.91 Å)", "Mn": "14 Fe (2 at 2.50, 6 at 2.52 and 6 at 2.88 Å)", "Fe1": "1 Cr at 2.47 Å, 10 Fe (4 at 2.49, 3 at 2.88 and 3 at 2.92 Å) and 3 Mn at 2.52 Å", "Fe2": "8 Fe (4 at 2.49 and 4 at 2.52 Å), 3 Mn at 2.88 Å and 3 Cr at 2.91 Å", "Fe3": "1 Mn at 2.50 Å, 3 Cr at 2.51 Å and 10 Fe (4 at 2.52 and 6 at 2.88 Å)"}, "lowest_mixture_of_other_formulas": [{"formula": "Fe", "share_of_atoms": 0.75}, {"formula": "Cr", "share_of_atoms": 0.125}, {"formula": "Mn", "share_of_atoms": 0.125}], "energy_above_that_mixture_meV_per_atom": 97}, "notes_on_the_results": {"notes": ["The formation energy is relative to antiferromagnetic bcc Cr, antiferromagnetic δ-Mn (lower in r²SCAN than its usual form) and ferromagnetic bcc Fe."]}, "run_times": {"relaxation_and_ground_state": ["The learned potential PET-OMat, first guess at the structure, which DFT may not use (8 atoms): 9 s on 4 vCPUs (AMD EPYC).", "r²SCAN single point, 3 runs (8 atoms, spin-polarised): from 21 s (108 k-points) to 4.0 min (392 k-points, light settings) on 4 vCPUs (AMD EPYC), summing to 5.7 min.", "r²SCAN relaxation, 3 runs (spin-polarised): from 14 s (8 atoms, 500 k-points, 6 steps) to 42 s (16 atoms, 224 k-points, 10 steps) on 16 vCPUs (AMD EPYC), summing to 82 s.", "r²SCAN single point, 48 runs (spin-polarised): from 10 s to 44 s (both of those: 8 atoms, 392 k-points, light settings) on 4 vCPUs (AMD EPYC), summing to 17 min.", "r²SCAN single point, 14 runs (16 atoms, spin-polarised): from 10 s (196 k-points, light settings) to 31 s (480 k-points) on 16 vCPUs (AMD EPYC), summing to 3.9 min.", "r²SCAN single point with band energies (8 atoms, 864 k-points, bands at 213 k-points, spin-polarised): 17 s on 16 vCPUs (AMD EPYC).", "Together these used 3.0 vCPU-hours."]}}